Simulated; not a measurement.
{"formula": "RbPaBr5", "space_group": "C2/c", "property": "Bader charges", "method": {"name": "r²SCAN+rVV10, with Bader's analysis of the density", "program": "our DFT code", "known_error": "In our tests on over 100 crystals, our DFT code's and VASP's mean charges of an element differed by 0.01 e in the median, and by about 0.3 e at most, in perchlorates, where our DFT code's match a calculation with all the electrons."}, "notes": ["Sites are numbered by element in the order of the structure's list, and are given only where an element's atoms differ by 0.05 e or more.", "A Bader charge is not an oxidation state: in a salt it's usually smaller, and in an alloy it also counts how the atoms share the space.", "Our own script averages the atoms' charges, and gives any maximum of the density on a bond between two like atoms of a non-metal or metalloid to those atoms.", "The values leave out spin–orbit coupling.", "The remaining notes are on the crystal's structure and ground state.", "Few compounds of Pa have been made, so a missing competing phase is likelier than usual.", "A partly filled 5f shell has several states in r²SCAN, and a calculation can end in one that is up to 0.1 eV per atom above the lowest, with another gap and another ranking of the magnetic orders.", "r²SCAN puts the filled 5f levels of protactinium too high and the empty ones too low, so the real gap may be much wider than r²SCAN's, as it was by 1.5 to 2 eV in our tests of three dioxides.", "With spin–orbit coupling a gap in r²SCAN+rVV10 is usually too narrow, so it needn't be nearer the real one than the gap without.", "r²SCAN+rVV10 can choose the wrong magnetic order, or give one to a crystal that really has none."], "caution": "The crystal's structure or ground state is in some doubt; see the notes after the results.", "structure": {"cell": {"a": 12.444, "b": 7.704, "c": 11.69, "beta": 114.33}, "sites": [["Rb", "4e", 0, 0.5031, 0.25], ["Pa", "4a", 0, 0, 0], ["Br", "4e", 0, 0.0378, 0.25], ["Br", "8f", 0.1207, 0.3113, 0.04], ["Br", "8f", 0.2042, 0.1827, 0.6203]], "relaxed_in": "r²SCAN+rVV10", "starting_structure": "a calculated one from the Alexandria database"}, "values": {"mean_charges_e": {"Rb": 0.87, "Pa": 2.31, "Br": -0.64}, "charges_of_unlike_sites_e": {"Br1": -0.67, "Br2": -0.64, "Br3": -0.62}, "mean_basin_volumes_Å3": {"Rb": 30.2, "Pa": 21.0, "Br": 40.6}}, "ground_state": {"method": "r²SCAN+rVV10", "program": "our DFT code", "energy_above_hull_meV_per_atom": 59, "magnetic_order": "antiferromagnetic", "kind_of_order_is_decided_in_this_method": false}, "notes_on_the_results": {"notes": ["The remaining notes are on the crystal's structure and ground state.", "The crystal's relaxation moved far from the starting structure.", "The ground state's moments on protactinium are the spins alone, without the orbital moments that spin–orbit coupling brings. The real moments on protactinium, and their order, may be quite different, or they may vanish.", "The magnetic order is undecided, since the lowest states are too close to rank with confidence.", "The gap depends on the order: in r²SCAN+rVV10 and on the same k-points, another state, with a net moment of 1.0 μB per formula unit, has a gap that is 0.11 eV narrower."]}, "run_times": {"this_property": ["Our DFT code, r²SCAN+rVV10 single point with Bader charges (14 atoms, 75 k-points, spin-polarised): 2.0 min on 16 vCPUs (Intel Xeon)."]}}